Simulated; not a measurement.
{"formula": "BaIrPd2Ga4", "space_group": "R-3m", "property": "orbital make-up of the electronic states", "method": {"name": "r²SCAN, with Löwdin's projections of the states", "program": "our DFT code", "known_error": "In our tests on 61 crystals, our DFT code and VASP agreed within 0.05 eV on a centre and 1 point on a share nine times in ten, but another choice of orbitals often changes a share by 10 to 60% of itself, and typically moves a centre by 0.1 eV, or by 0.3 for an early metal's d and 0.7 for a metal's p."}, "notes": ["Our DFT code projects the states on free atoms' orbitals, made orthogonal by Löwdin's method, and our own script averages over energy, so counts and shares are approximate.", "A shell's centre is the mean energy of the middle 80% of its filled states, over all its element's atoms, and its marks are the means around their 10% and 90% points. Its count includes its share of the bonds, so a formally empty shell has one too.", "Energies are from the Fermi level, and states are counted down to −12 eV, or −17 for Ba 5p, Ga 4s and Ga 4p. A shell may have gaps between its marks, so its centre is a mean and needn't be a level. Weight in a distant band can pull a mark far out, and the centre too.", "Densities of states are of both spins, and are converged to about 5%, except beside narrow peaks and in dips. Those at the Fermi level are averaged over about 0.1 eV, so beside a steep edge they take in its tail.", "The rest of the states lies in shells that aren't named, such as most elements' outer s, or in no orbital, as between the atoms. Most metals' empty p shells aren't projected on, so their neighbours' counts and shares take in part of that weight.", "The empty d shell of Ba is projected on for the shares, and not for the counts.", "The d shell of Ba is wide enough to take in part of the neighbours' states, so its weight at the Fermi level can be too high.", "These states are calculated without spin–orbit coupling, which would split Ba 5p and Ir 5d."], "values": {"filled_shells": {"Ba 5p": {"electrons_per_atom": 5.9, "centre_eV": -13.62, "lower_mark_eV": -13.9, "upper_mark_eV": -13.1}, "Ir 5d": {"electrons_per_atom": 8.1, "centre_eV": -3.07, "lower_mark_eV": -5.9, "upper_mark_eV": -1.2}, "Pd 4d": {"electrons_per_atom": 9.3, "centre_eV": -3.52, "lower_mark_eV": -5.4, "upper_mark_eV": -1.9}, "Ga 4s": {"electrons_per_atom": 1.2, "centre_eV": -6.6, "lower_mark_eV": -9.6, "upper_mark_eV": -1.8}, "Ga 4p": {"electrons_per_atom": 2.2, "centre_eV": -3.48, "lower_mark_eV": -8.4, "upper_mark_eV": -0.5}}, "states_at_the_fermi_level_per_eV_per_atom": 0.45, "mean_states_per_eV_per_atom_in_ranges_from_the_fermi_level": {"−1.5 to 0 eV": 0.47, "−0.3 to 0 eV": 0.5, "0 to 0.3 eV": 0.34, "0 to 1.5 eV": 0.36}, "shares_at_the_fermi_level_percent": {"Ga 4p": 38, "Ir 5d": 17, "Pd 4d": 16, "Ba 5d": 13, "Ga 4s": 9, "the rest": 7}, "states_at_the_fermi_level_per_eV_per_atom_of_its_element": {"Ba 5d": 0.46, "Ir 5d": 0.6, "Pd 4d": 0.28, "Ga 4s": 0.082, "Ga 4p": 0.34}}, "structure": {"cell": {"a": 4.268, "c": 29.545}, "sites": [["Ba", "3a", 0, 0, 0], ["Ir", "3b", 0, 0, 0.5], ["Pd", "6c", 0, 0, 0.2268], ["Ga", "6c", 0, 0, 0.1364], ["Ga", "6c", 0, 0, 0.411]], "relaxed_in": "r²SCAN", "starting_structure": "a calculated one from the Alexandria database"}, "ground_state": {"method": "r²SCAN", "program": "our DFT code", "energy_above_hull_meV_per_atom": 81, "magnetic_order": "none"}, "notes_on_the_results": {"notes": ["Within 1.5 eV of the Fermi level the density of states, per eV and atom and averaged over about 0.1 eV, is highest (0.60) at −1.45 eV. Within 1.5 eV of the Fermi level it is lowest (0.27) at +0.40 eV."]}, "run_times": {"this_property": ["Our DFT code, r²SCAN single point with density of states, 2 runs (8 atoms, 10×10×10 k-mesh, 18×18×18 k-mesh for the density of states): 32 to 33 s each on 16 vCPUs (AMD EPYC).", "Of these, the runs added for the analysis of the shells (methods run: r²SCAN) used 8.8 vCPU-minutes.", "Of these, the runs added for the analysis of the Fermi level (methods run: r²SCAN) used 8.5 vCPU-minutes.", "A calculation may also rest on runs that weren't added for it."]}}